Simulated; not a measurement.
{"series": "On the (111) face of a fluorite difluoride, a metal atom takes 1 Me₂amd in exchange for the surface's halide", "what_changes": "the compound", "about": "These values are gathered from the members' own records, and the series may have further members that aren't given here. A pair of members is compared in the methods that have both. The methods disagree on it if two put it in opposite orders, each by more than any stated margin, and it's otherwise too close to tell if one is within that margin. Signs are counted likewise. A percentage is null where the mean size is within the margin. Agreement between methods doesn't show that they're right.", "quantities": [{"quantity": "the energy to take up the last ligand from its acid, in eV", "methods_and_checks": ["A model of a step in thermal atomic layer etching. Materials and reagents are varied systematically, so this pair needn't be a known or workable etch. Each value is the energy of its equation's right side less the left, so a large positive one is a very unfavourable step. What isn't in square brackets is a gas. Each gas is the one written molecule, though some would condense or form dimers, as those of Al and Ga do strongly. Plane-wave PAW DFT, with no zero-point terms. Learned potentials proposed the structures, r²SCAN+rVV10 converged them, and any other method is a single point on those. RPBE has no dispersion term, so can put a state that dispersion binds, as it does a large adsorbed molecule, far too high. This sort missed our check against the temperatures at which chlorosilanes and TiCl₄ begin to etch fluoride powders, which tests only an order. Over 17 cases, the energy of an atom's whole removal from one flat face in r²SCAN+rVV10 put 28 of 38 like pairs (74%) in the measured order, where the mark was 75% and chance gives 50%. Those cases rest on seven slabs, and no other ligand or sort of surface was tested. With two or more ligands on the atom, one search alone can miss a far lower form. "], "members": [{"member": "BaF₂", "note": "[surface] + H(Me₂amd) → [Ba with 1 Me₂amd] + HF. Me₂amd is N,N'-dimethylacetamidinate.", "r²SCAN+rVV10": 1.31, "HSE06-D3(BJ)": 1.15, "rev-vdW-DF2": 1.36, "RPBE": 2.02, "ωB97M-V": 1.3}, {"member": "CaF₂", "note": "[surface] + H(Me₂amd) → [Ca with 1 Me₂amd] + HF. Me₂amd is N,N'-dimethylacetamidinate.", "r²SCAN+rVV10": 1.32, "HSE06-D3(BJ)": 1.16, "rev-vdW-DF2": 1.37, "RPBE": 2.0, "ωB97M-V": 1.32}, {"member": "CdF₂", "note": "[surface] + H(Me₂amd) → [Cd with 1 Me₂amd] + HF. Me₂amd is N,N'-dimethylacetamidinate. By a learned potential, the surface with 1 Me₂amd on its Cd atom and 1 F fewer is metastable by about 0.4 eV.", "r²SCAN+rVV10": 0.15, "HSE06-D3(BJ)": 0.09, "rev-vdW-DF2": 0.16, "RPBE": 1.08, "ωB97M-V": 0.19}, {"member": "PbF₂", "note": "[surface] + H(Me₂amd) → [Pb with 1 Me₂amd] + HF. With 1 Me₂amd, 1 of the surface's own F has gone to a new site, and that state's energy includes this, on which the methods can differ much. Me₂amd is N,N'-dimethylacetamidinate. With a first anionic ligand this site rebuilds locally, which in three cases gained only 0.1 to 0.2 eV in r²SCAN+rVV10. The other methods probably differ mostly over that, and not over the exchange. The vacancy rebuilds likewise. The whole face can rebuild to a lower form. Its own record lists a doubt.", "r²SCAN+rVV10": 0.69, "HSE06-D3(BJ)": 0.88, "rev-vdW-DF2": 1.24, "RPBE": 2.46, "ωB97M-V": 0.74}, {"member": "SrF₂", "note": "[surface] + H(Me₂amd) → [Sr with 1 Me₂amd] + HF. Me₂amd is N,N'-dimethylacetamidinate.", "r²SCAN+rVV10": 1.4, "HSE06-D3(BJ)": 1.21, "rev-vdW-DF2": 1.43, "RPBE": 2.01, "ωB97M-V": 1.39}], "agreement": {"margin": 0.03, "all methods but RPBE": {"on_each_member's_sign": {"agree": 5, "disagree": 0}, "on_each_pair's_order": {"agree": 9, "disagree": 0, "too_close_to_tell": 1}}, "all methods": {"on_each_member's_sign": {"agree": 5, "disagree": 0}, "on_each_pair's_order": {"agree": 4, "disagree": 3, "too_close_to_tell": 3}}, "HSE06-D3(BJ) against r²SCAN+rVV10": {"on_each_member's_sign": {"agree": 5, "disagree": 0}, "on_each_pair's_order": {"agree": 9, "disagree": 0, "too_close_to_tell": 1}, "mean_difference": -0.076, "mean_absolute_difference_as_percent_of_the_mean_size": 15.6, "mean_absolute_difference_in_changes_between_members_as_percent_of_their_mean_size": 27.5}, "rev-vdW-DF2 against r²SCAN+rVV10": {"on_each_member's_sign": {"agree": 5, "disagree": 0}, "on_each_pair's_order": {"agree": 9, "disagree": 0, "too_close_to_tell": 1}, "mean_difference": 0.138, "mean_absolute_difference_as_percent_of_the_mean_size": 14.2, "mean_absolute_difference_in_changes_between_members_as_percent_of_their_mean_size": 35.1}, "ωB97M-V against r²SCAN+rVV10": {"on_each_member's_sign": {"agree": 5, "disagree": 0}, "on_each_pair's_order": {"agree": 9, "disagree": 0, "too_close_to_tell": 1}, "mean_difference": 0.014, "mean_absolute_difference_as_percent_of_the_mean_size": 2.3, "mean_absolute_difference_in_changes_between_members_as_percent_of_their_mean_size": 5.4}, "RPBE against r²SCAN+rVV10": {"on_each_member's_sign": {"agree": 5, "disagree": 0}, "on_each_pair's_order": {"agree": 4, "disagree": 3, "too_close_to_tell": 3}, "mean_difference": 0.94, "mean_absolute_difference_as_percent_of_the_mean_size": 96.5, "mean_absolute_difference_in_changes_between_members_as_percent_of_their_mean_size": 82.1}}}, {"quantity": "the energy for the atom to leave with its ligands, in eV", "methods_and_checks": ["A model of a step in thermal atomic layer etching. Materials and reagents are varied systematically, so this pair needn't be a known or workable etch. Each value is the energy of its equation's right side less the left, so a large positive one is a very unfavourable step. What isn't in square brackets is a gas. Each gas is the one written molecule, though some would condense or form dimers, as those of Al and Ga do strongly. Plane-wave PAW DFT, with no zero-point terms. Learned potentials proposed the structures, r²SCAN+rVV10 converged them, and any other method is a single point on those. RPBE has no dispersion term, so can put a state that dispersion binds, as it does a large adsorbed molecule, far too high. This sort missed our check against the temperatures at which chlorosilanes and TiCl₄ begin to etch fluoride powders, which tests only an order. Over 17 cases, the energy of an atom's whole removal from one flat face in r²SCAN+rVV10 put 28 of 38 like pairs (74%) in the measured order, where the mark was 75% and chance gives 50%. Those cases rest on seven slabs, and no other ligand or sort of surface was tested. With two or more ligands on the atom, one search alone can miss a far lower form. "], "members": [{"member": "BaF₂", "note": "[Ba with 1 Me₂amd] → [vacancy] + BaF(Me₂amd).", "r²SCAN+rVV10": 5.32, "HSE06-D3(BJ)": 5.3, "rev-vdW-DF2": 4.78, "RPBE": 3.03, "ωB97M-V": 5.51}, {"member": "CaF₂", "note": "[Ca with 1 Me₂amd] → [vacancy] + CaF(Me₂amd).", "r²SCAN+rVV10": 5.49, "HSE06-D3(BJ)": 5.48, "rev-vdW-DF2": 4.85, "RPBE": 3.12, "ωB97M-V": 5.55}, {"member": "CdF₂", "note": "[Cd with 1 Me₂amd] → [vacancy] + CdF(Me₂amd). By a learned potential, the surface with 1 Me₂amd on its Cd atom and 1 F fewer is metastable by about 0.4 eV.", "r²SCAN+rVV10": 4.48, "HSE06-D3(BJ)": 3.94, "rev-vdW-DF2": 3.52, "RPBE": 1.38, "ωB97M-V": 4.38}, {"member": "PbF₂", "note": "[Pb with 1 Me₂amd] → [vacancy] + PbF(Me₂amd). With 1 Me₂amd, 1 of the surface's own F has gone to a new site, and that state's energy includes this, on which the methods can differ much. With a first anionic ligand this site rebuilds locally, which in three cases gained only 0.1 to 0.2 eV in r²SCAN+rVV10. The other methods probably differ mostly over that, and not over the exchange. The vacancy rebuilds likewise. The whole face can rebuild to a lower form. Its own record lists a doubt.", "r²SCAN+rVV10": 2.21, "HSE06-D3(BJ)": 2.35, "rev-vdW-DF2": 2.18, "RPBE": 0.77, "ωB97M-V": 2.25}, {"member": "SrF₂", "note": "[Sr with 1 Me₂amd] → [vacancy] + SrF(Me₂amd).", "r²SCAN+rVV10": 5.79, "HSE06-D3(BJ)": 5.77, "rev-vdW-DF2": 5.2, "RPBE": 3.55, "ωB97M-V": 5.85}], "agreement": {"margin": 0.03, "all methods but RPBE": {"on_each_member's_sign": {"agree": 5, "disagree": 0}, "on_each_pair's_order": {"agree": 10, "disagree": 0}}, "all methods": {"on_each_member's_sign": {"agree": 5, "disagree": 0}, "on_each_pair's_order": {"agree": 10, "disagree": 0}}, "HSE06-D3(BJ) against r²SCAN+rVV10": {"on_each_member's_sign": {"agree": 5, "disagree": 0}, "on_each_pair's_order": {"agree": 10, "disagree": 0}, "mean_difference": -0.09, "mean_absolute_difference_as_percent_of_the_mean_size": 3.1, "mean_absolute_difference_in_changes_between_members_as_percent_of_their_mean_size": 16.8}, "rev-vdW-DF2 against r²SCAN+rVV10": {"on_each_member's_sign": {"agree": 5, "disagree": 0}, "on_each_pair's_order": {"agree": 10, "disagree": 0}, "mean_difference": -0.552, "mean_absolute_difference_as_percent_of_the_mean_size": 11.9, "mean_absolute_difference_in_changes_between_members_as_percent_of_their_mean_size": 24.0}, "ωB97M-V against r²SCAN+rVV10": {"on_each_member's_sign": {"agree": 5, "disagree": 0}, "on_each_pair's_order": {"agree": 10, "disagree": 0}, "mean_difference": 0.05, "mean_absolute_difference_as_percent_of_the_mean_size": 1.9, "mean_absolute_difference_in_changes_between_members_as_percent_of_their_mean_size": 7.3}, "RPBE against r²SCAN+rVV10": {"on_each_member's_sign": {"agree": 5, "disagree": 0}, "on_each_pair's_order": {"agree": 10, "disagree": 0}, "mean_difference": -2.29, "mean_absolute_difference_as_percent_of_the_mean_size": 49.1, "mean_absolute_difference_in_changes_between_members_as_percent_of_their_mean_size": 42.2}}}, {"quantity": "the energy of the whole removal from this site, in eV", "methods_and_checks": ["A model of a step in thermal atomic layer etching. Materials and reagents are varied systematically, so this pair needn't be a known or workable etch. Each value is the energy of its equation's right side less the left, so a large positive one is a very unfavourable step. What isn't in square brackets is a gas. Each gas is the one written molecule, though some would condense or form dimers, as those of Al and Ga do strongly. Plane-wave PAW DFT, with no zero-point terms. Learned potentials proposed the structures, r²SCAN+rVV10 converged them, and any other method is a single point on those. RPBE has no dispersion term, so can put a state that dispersion binds, as it does a large adsorbed molecule, far too high. This sort missed our check against the temperatures at which chlorosilanes and TiCl₄ begin to etch fluoride powders, which tests only an order. Over 17 cases, the energy of an atom's whole removal from one flat face in r²SCAN+rVV10 put 28 of 38 like pairs (74%) in the measured order, where the mark was 75% and chance gives 50%. Those cases rest on seven slabs, and no other ligand or sort of surface was tested. With two or more ligands on the atom, one search alone can miss a far lower form. "], "members": [{"member": "BaF₂", "note": "[surface] + H(Me₂amd) → [vacancy] + BaF(Me₂amd) + HF.", "r²SCAN+rVV10": 6.63, "HSE06-D3(BJ)": 6.44, "rev-vdW-DF2": 6.14, "RPBE": 5.05, "ωB97M-V": 6.8}, {"member": "CaF₂", "note": "[surface] + H(Me₂amd) → [vacancy] + CaF(Me₂amd) + HF.", "r²SCAN+rVV10": 6.81, "HSE06-D3(BJ)": 6.64, "rev-vdW-DF2": 6.21, "RPBE": 5.13, "ωB97M-V": 6.87}, {"member": "CdF₂", "note": "[surface] + H(Me₂amd) → [vacancy] + CdF(Me₂amd) + HF.", "r²SCAN+rVV10": 4.64, "HSE06-D3(BJ)": 4.03, "rev-vdW-DF2": 3.68, "RPBE": 2.46, "ωB97M-V": 4.57}, {"member": "PbF₂", "note": "[surface] + H(Me₂amd) → [vacancy] + PbF(Me₂amd) + HF. With a first anionic ligand this site rebuilds locally, which in three cases gained only 0.1 to 0.2 eV in r²SCAN+rVV10. The other methods probably differ mostly over that, and not over the exchange. The vacancy rebuilds likewise. The whole face can rebuild to a lower form. Its own record lists a doubt.", "r²SCAN+rVV10": 2.9, "HSE06-D3(BJ)": 3.22, "rev-vdW-DF2": 3.42, "RPBE": 3.23, "ωB97M-V": 2.99}, {"member": "SrF₂", "note": "[surface] + H(Me₂amd) → [vacancy] + SrF(Me₂amd) + HF.", "r²SCAN+rVV10": 7.19, "HSE06-D3(BJ)": 6.98, "rev-vdW-DF2": 6.63, "RPBE": 5.56, "ωB97M-V": 7.24}], "agreement": {"margin": 0.03, "all methods but RPBE": {"on_each_member's_sign": {"agree": 5, "disagree": 0}, "on_each_pair's_order": {"agree": 10, "disagree": 0}}, "all methods": {"on_each_member's_sign": {"agree": 5, "disagree": 0}, "on_each_pair's_order": {"agree": 9, "disagree": 1}}, "HSE06-D3(BJ) against r²SCAN+rVV10": {"on_each_member's_sign": {"agree": 5, "disagree": 0}, "on_each_pair's_order": {"agree": 10, "disagree": 0}, "mean_difference": -0.172, "mean_absolute_difference_as_percent_of_the_mean_size": 5.3, "mean_absolute_difference_in_changes_between_members_as_percent_of_their_mean_size": 17.7}, "rev-vdW-DF2 against r²SCAN+rVV10": {"on_each_member's_sign": {"agree": 5, "disagree": 0}, "on_each_pair's_order": {"agree": 10, "disagree": 0}, "mean_difference": -0.418, "mean_absolute_difference_as_percent_of_the_mean_size": 11.1, "mean_absolute_difference_in_changes_between_members_as_percent_of_their_mean_size": 28.6}, "ωB97M-V against r²SCAN+rVV10": {"on_each_member's_sign": {"agree": 5, "disagree": 0}, "on_each_pair's_order": {"agree": 10, "disagree": 0}, "mean_difference": 0.06, "mean_absolute_difference_as_percent_of_the_mean_size": 1.6, "mean_absolute_difference_in_changes_between_members_as_percent_of_their_mean_size": 4.8}, "RPBE against r²SCAN+rVV10": {"on_each_member's_sign": {"agree": 5, "disagree": 0}, "on_each_pair's_order": {"agree": 9, "disagree": 1}, "mean_difference": -1.35, "mean_absolute_difference_as_percent_of_the_mean_size": 26.3, "mean_absolute_difference_in_changes_between_members_as_percent_of_their_mean_size": 47.6}}}, {"quantity": "the energy of the whole removal from the bulk crystal, in eV", "methods_and_checks": ["A model of a step in thermal atomic layer etching. Materials and reagents are varied systematically, so this pair needn't be a known or workable etch. Each value is the energy of its equation's right side less the left, so a large positive one is a very unfavourable step. What isn't in square brackets is a gas. Each gas is the one written molecule, though some would condense or form dimers, as those of Al and Ga do strongly. Plane-wave PAW DFT, with no zero-point terms. Learned potentials proposed the structures, r²SCAN+rVV10 converged them, and any other method is a single point on those. RPBE has no dispersion term, so can put a state that dispersion binds, as it does a large adsorbed molecule, far too high. This sort missed our check against the temperatures at which chlorosilanes and TiCl₄ begin to etch fluoride powders, which tests only an order. Over 17 cases, the energy of an atom's whole removal from one flat face in r²SCAN+rVV10 put 28 of 38 like pairs (74%) in the measured order, where the mark was 75% and chance gives 50%. Those cases rest on seven slabs, and no other ligand or sort of surface was tested. With two or more ligands on the atom, one search alone can miss a far lower form. "], "members": [{"member": "BaF₂", "note": "[Ba's share of the crystal] + H(Me₂amd) → BaF(Me₂amd) + HF.", "r²SCAN+rVV10": 4.68, "HSE06-D3(BJ)": 4.6, "rev-vdW-DF2": 4.33, "RPBE": 3.54, "ωB97M-V": 4.76}, {"member": "CaF₂", "note": "[Ca's share of the crystal] + H(Me₂amd) → CaF(Me₂amd) + HF.", "r²SCAN+rVV10": 4.87, "HSE06-D3(BJ)": 4.75, "rev-vdW-DF2": 4.42, "RPBE": 3.57, "ωB97M-V": 4.81}, {"member": "CdF₂", "note": "[Cd's share of the crystal] + H(Me₂amd) → CdF(Me₂amd) + HF.", "r²SCAN+rVV10": 3.16, "HSE06-D3(BJ)": 2.76, "rev-vdW-DF2": 2.43, "RPBE": 1.55, "ωB97M-V": 3.05}, {"member": "PbF₂", "note": "[Pb's share of the crystal] + H(Me₂amd) → PbF(Me₂amd) + HF. Its own record lists a doubt.", "r²SCAN+rVV10": 2.64, "HSE06-D3(BJ)": 2.48, "rev-vdW-DF2": 2.39, "RPBE": 1.7, "ωB97M-V": 2.62}, {"member": "SrF₂", "note": "[Sr's share of the crystal] + H(Me₂amd) → SrF(Me₂amd) + HF.", "r²SCAN+rVV10": 5.03, "HSE06-D3(BJ)": 4.91, "rev-vdW-DF2": 4.61, "RPBE": 3.8, "ωB97M-V": 5.0}], "agreement": {"margin": 0.03, "all methods but RPBE": {"on_each_member's_sign": {"agree": 5, "disagree": 0}, "on_each_pair's_order": {"agree": 10, "disagree": 0}}, "all methods": {"on_each_member's_sign": {"agree": 5, "disagree": 0}, "on_each_pair's_order": {"agree": 8, "disagree": 1, "too_close_to_tell": 1}}, "HSE06-D3(BJ) against r²SCAN+rVV10": {"on_each_member's_sign": {"agree": 5, "disagree": 0}, "on_each_pair's_order": {"agree": 10, "disagree": 0}, "mean_difference": -0.176, "mean_absolute_difference_as_percent_of_the_mean_size": 4.3, "mean_absolute_difference_in_changes_between_members_as_percent_of_their_mean_size": 10.5}, "rev-vdW-DF2 against r²SCAN+rVV10": {"on_each_member's_sign": {"agree": 5, "disagree": 0}, "on_each_pair's_order": {"agree": 10, "disagree": 0}, "mean_difference": -0.44, "mean_absolute_difference_as_percent_of_the_mean_size": 10.8, "mean_absolute_difference_in_changes_between_members_as_percent_of_their_mean_size": 16.3}, "ωB97M-V against r²SCAN+rVV10": {"on_each_member's_sign": {"agree": 5, "disagree": 0}, "on_each_pair's_order": {"agree": 10, "disagree": 0}, "mean_difference": -0.028, "mean_absolute_difference_as_percent_of_the_mean_size": 1.5, "mean_absolute_difference_in_changes_between_members_as_percent_of_their_mean_size": 6.5}, "RPBE against r²SCAN+rVV10": {"on_each_member's_sign": {"agree": 5, "disagree": 0}, "on_each_pair's_order": {"agree": 8, "disagree": 1, "too_close_to_tell": 1}, "mean_difference": -1.24, "mean_absolute_difference_as_percent_of_the_mean_size": 30.5, "mean_absolute_difference_in_changes_between_members_as_percent_of_their_mean_size": 23.1}}}]}